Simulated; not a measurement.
{"formula": "K3(SeO4)F", "space_group": "I4/mcm", "property": "point defect", "of": {"defect": "Sm on K's site", "site": ["K", "8h", 0.1875, 0.6875, 0]}, "method": {"name": "DD-RSH-CAM supercell at one k-point, with the atoms held where r²SCAN left them after a search in PBEsol, and corrected for its size, with the 4f electrons of Sm held in the core, as many as Sm³⁺ has", "program": "VASP 6.6.1, with our DFT code for the band gap and the permittivities, and pydefect 0.10.1 for the correction", "known_error": "This sort of defect wasn't checked systematically, but donors' levels deeper than 0.1 eV were 0.4 eV from measured ones on average, and anion vacancies' 0.2 eV; any level at which the 4f shell of Sm gains or loses an electron is missing, and so is any charge that needs one."}, "notes": ["Charges from +2 to 0 were calculated, in a supercell of 72 atoms whose images lie 10.3 Å apart. There, at one mean-value k-point, away from Γ, VASP relaxed twelve defect structures with PBEsol, and then, with r²SCAN, the best at each charge that the defect held. A relaxation stops, often at its first step in the second functional, once it is predicted to gain under 4 meV more in the first or 8 meV in the second, and that gain is counted. One that runs out of steps may have up to 50 meV left. The size correction (after Kumagai and Oba) uses a static permittivity of 6.5 to 8.8 by axis. Of two sites it is on the one that is lowest at a charge of +2, by 0.51 eV in PBEsol. Its other charges were started only there, and on another site its levels may differ.", "Only the nearest neighbours are listed, so longer bonds may be left out.", "In our tests on nine oxides of Zn, Cd or main-group metals, DD-RSH-CAM's gap was always wider than the measured one, by 0.7 eV on average. So this gap may be too wide, and levels may lie nearer one edge or both than is given.", "The remaining notes are on the crystal's structure and ground state.", "The gap in r²SCAN is typically 20 to 30% too narrow, by our tests."], "caution": "Some of these results are doubtful; see the notes after them.", "values": {"host_band_gap_eV": 9.6, "stable_charges": [2, 0], "further_charges_may_be_stable": true, "transition_levels": [{"charges": "+2/0", "above_valence_band_eV": 6.48, "below_conduction_band_eV": 3.11}]}, "structure": {"cell": {"a": 7.282, "c": 11.429}, "sites": [["K", "4a", 0, 0, 0.25], ["K", "8h", 0.1875, 0.6875, 0], ["Se", "4b", 0, 0.5, 0.25], ["O", "16l", 0.1286, 0.6286, 0.3356], ["F", "4c", 0, 0, 0]], "relaxed_in": "r²SCAN", "starting_structure": "a calculated one from the Materials Project"}, "ground_state": {"method": "r²SCAN", "program": "our DFT code", "energy_above_hull_meV_per_atom": 0, "magnetic_order": "none"}, "notes_on_the_results": {"notes": ["VASP then ran DD-RSH-CAM on three of the defect's structures and on the perfect cell, with the atoms held. Those are the states that were stable in r²SCAN or might become so, and the hybrid hasn't tested any other charge. The valence-band top is the perfect cell's highest level, moved by r²SCAN's step from its k-point to the true top, and the gap of 9.6 eV is DD-RSH-CAM's by our DFT code. DD-RSH-CAM's share of exact exchange falls from 100% at short range to 43% at long range, which is the inverse of the crystal's electronic permittivity, and is half way between at 0.3 Å.", "As the Fermi level rises through the gap, the defect's charge goes from +2 to 0. (+2/0) lies 6.48 eV above the valence-band top and 3.11 eV below the conduction-band bottom. It takes more than one electron at once (negative U), and there the charge +1 lies 0.55 eV higher. No negative state was found to be stable in the gap.", "Counting from the valence-band top, the study from r²SCAN's energies, in HSE06's gap of 6.2 eV, has (+2/0) at 3.95 eV. That puts (+2/0) 2.26 eV below HSE06's conduction-band bottom.", "At a charge of +2, it has 2 F at 2.27 Å and 6 O at 2.41 to 2.54 Å, where K had 2 F at 2.65 Å and 6 O at 2.67 to 3.00 Å, and 6 O atoms have moved 0.7 to 0.8 Å towards the defect's site. At a charge of 0, it has 5 O at 2.02 to 2.68 Å and 2 F at 2.32 to 2.35 Å, where K had 2 F at 2.65 Å and 6 O at 2.67 to 3.00 Å (of which 1 O is now 3.49 Å away), and lies 0.3 Å off the site, and one O atom has moved 1.1 Å towards the defect's site.", "At a charge of 0, DD-RSH-CAM leaves a force of 2.8 eV/Å, net of any in the perfect cell, on an atom, so that state might gain up to some tenths of an eV by relaxing.", "The 4f electrons of Sm are held in the core, so any band edge, level or trapping that they would bring is left out. No run was made at a negative charge, since the search stops where PBEsol shows no level of the defect's own for more electrons, so such a state isn't ruled out."]}, "run_times": {"this_property": ["Our DFT code, r²SCAN DFPT permittivity and Born charges with their ground state (18 atoms, 32 k-points, further k-points of its own for the field's response): 10 s on 16 vCPUs (AMD EPYC).", "Our DFT code, RPA@r²SCAN dielectric matrix at one q-point with its ground state (18 atoms, 4 k-points, 1,264 empty bands, 150 eV screening cutoff): 1.7 min on 16 vCPUs (Intel Xeon).", "Our DFT code, DD-RSH-CAM single point (18 atoms, 16 k-points): 24 s on 16 vCPUs (Intel Xeon).", "Our DFT code, r²SCAN single point (18 atoms, 32 k-points): 11 s on 4 vCPUs (Intel Xeon).", "Our DFT code, HSE06 single point (18 atoms, 16 k-points): 21 s on 16 vCPUs (Intel Xeon).", "Our DFT code, r²SCAN single point with band energies (18 atoms, 75 k-points, bands at 4 k-points): 14 s on 4 vCPUs (Intel Xeon).", "Our DFT code, r²SCAN DFPT Γ-point phonons, permittivity and Born charges with their ground state (18 atoms, 32 k-points, further k-points of its own for the field's response): 17 s on 16 vCPUs (AMD EPYC).", "pydefect, finite-size charge corrections, 11 runs: 2 to 4 s each on 4 vCPUs, summing to 30 s.", "Its runs, timed or not, include those on the perfect crystal, and the semilocal search for the defect's structures."]}}